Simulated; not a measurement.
{"formula": "YInO3", "space_group": "P6_3/mmc", "property": "relaxed structure and formation energy", "method": {"name": "r²SCAN", "program": "dft", "known_error": "On oxides and halides in our tests, it missed measured formation enthalpies by 0.07 eV per atom and volumes by 1% on average. Its competing phases and elements may have used any of our builds. Put on one zero, their energies agreed within 0.13 meV per atom in nine of ten, but about one magnetic run in fifty ended in another state."}, "notes": ["A learned potential took the relaxation's first steps, and DFT finished it. No distortion of lower symmetry was looked for, except any that an order of spins or orbitals brings, so the crystal may be unstable against one.", "The hull is built from a list of measured and predicted phases of these elements, in the same method. Most of those were relaxed by a learned potential and then loosely by DFT, which in a few left the potential's cell as it was.", "In our tests the cohesive energies of 22 transition metals missed by 0.4 eV per atom on average, and a compound carries its elements' errors in proportion.", "A label such as O1 counts that element's sites, in the structure's order.", "The formation energy is relative to hcp Y (ferromagnetic in r²SCAN, unlike the real metal; the moments lower that metal by about 40 meV per Y atom), tetragonal In and O₂ molecules.", "The gap in r²SCAN is typically 20 to 30% too narrow, by our tests."], "values": {"formation_energy_eV_per_atom": -2.835, "energy_above_hull_meV_per_atom": 26, "cohesive_energy_eV_per_atom": 5.84, "band_gap_eV": 2.64, "gap_is_direct": false, "least_direct_gap_eV": 2.96, "density_g_per_cm3": 5.91, "volume_Å3_per_atom": 14.14, "magnetic_order": "none", "dimensions_of_bonding": 3, "is_polar": false, "nearest_neighbours_Å": {"In–O": 2.1, "Y–O": 2.32}, "neighbours": {"Y": "8 O (6 at 2.32 and 2 at 3.08 Å)", "In": "5 O (3 at 2.10 and 2 at 2.11 Å) [InO₅ trigonal bipyramid]", "O1": "3 In at 2.10 Å and 2 Y at 3.08 Å", "O2": "1 In at 2.11 Å and 3 Y at 2.32 Å"}, "shortest_distances_of_other_pairs_Å": {"Y–Y": 3.64, "In–In": 3.64, "Y–In": 3.73}, "lowest_mixture_of_other_formulas": [{"formula": "In2O3", "space_group": "Ia-3", "share_of_atoms": 0.5, "formation_energy_eV_per_atom": -1.851, "structure_is_from": "the Materials Project"}, {"formula": "Y2O3", "space_group": "Ia-3", "share_of_atoms": 0.5, "formation_energy_eV_per_atom": -3.871, "structure_is_from": "the Materials Project"}], "energy_above_that_mixture_meV_per_atom": 26}, "measured": ["Measured on YInO3 (P63cm): band gap 3.8 eV (powder, diffuse reflectance edge).", "Measured on YInO3 (P63cm): volume 13.86 Å³/atom (diffraction)."], "structure": {"cell": {"a": 3.639, "c": 12.33}, "sites": [["Y", "2a", 0, 0, 0], ["In", "2c", "1/3", "2/3", 0.25], ["O", "2b", 0, 0, 0.25], ["O", "4f", "1/3", "2/3", 0.0789]], "relaxed_in": "r²SCAN", "before_relaxation": {"source": "a calculated one from the Alexandria database", "space_group": "P6_3/mmc", "cell": {"a": 3.678, "c": 12.475}, "sites": [["Y", "2a", 0, 0, 0], ["In", "2c", "1/3", "2/3", 0.25], ["O", "2b", 0, 0, 0.25], ["O", "4f", "1/3", "2/3", 0.0786]]}}, "notes_on_the_results": {"notes": ["Through its 8 O, Y shares edges with 6 Y and 6 In, and corners with 2 Y. Through its 5 O, In shares edges with 6 Y, and corners with 6 In (In–O–In 120°).", "Another structure of this formula, a measured one (COD 4031663) in space group P6_3cm, lies 22 meV per atom below the crystal. That structure has a formation energy of −2.857 eV per atom and 14.0 Å³ per atom, and is listed with 30 atoms in its primitive cell. On its own mesh of k-points, that structure's gap is 2.6 eV in r²SCAN.", "The relaxed crystal is itself among the listed phases, one built by analogy.", "No moments survive from a start with parallel spins.", "The band gap is indirect, from a point near k = (0.2, 0.2, 0) to Γ. The least direct gap lies at Γ. Here k is in the reciprocal axes of the conventional cell."]}, "run_times": {"relaxation_and_ground_state": ["The learned potential PET-MAD, first guess at the structure, which DFT may not use (10 atoms): 22 s on 4 vCPUs (Intel Xeon).", "r²SCAN single point, 2 runs (10 atoms): 7 s (98 k-points, spin-polarised) and 7 s (300 k-points) on 4 vCPUs (AMD EPYC).", "r²SCAN relaxation (10 atoms, 98 k-points, 5 steps): 8 s on 4 vCPUs (AMD EPYC).", "r²SCAN single point with band energies, 2 runs (10 atoms, 98 k-points): 5 s (bands at 21 k-points) and 7 s (bands at 64 k-points) on 4 vCPUs (AMD EPYC).", "Together these used 3.7 vCPU-minutes."]}}